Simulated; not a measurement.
{"formula": "CsErZnSe3", "space_group": "Cmcm", "property": "point defect", "of": {"defect": "Li on Zn's site"}, "method": {"name": "r²SCAN+rVV10 supercell at one k-point, searched from several starting structures in PBEsol, corrected for its size, and set against HSE06's band edges", "program": "VASP 6.6.1, with our DFT code for the band edges and the permittivity, and pydefect 0.10.1 for the correction", "known_error": "Twenty-four acceptors' levels were 0.26 eV from measured ones on average, and mostly too deep, and localised holes were up to 0.8 eV too deep; formation energies were 0.5 eV off for Schottky and Frenkel pairs, nearly all in halides, and a like calculation of neutral oxygen vacancies was 0.8 eV off."}, "notes": ["Charges from +1 to −1 were calculated, in a supercell of 48 atoms whose images lie 10.0 Å apart. There, at one mean-value k-point, away from Γ, VASP relaxed ten defect structures with PBEsol, and then, with r²SCAN+rVV10, the best at each charge that the defect held. A relaxation stops, often at its first step in the second functional, once it is predicted to gain under 4 meV more in the first or 8 meV in the second, and that gain is counted. One that runs out of steps may have up to 50 meV left. The size correction (after Kumagai and Oba) uses a static permittivity of 6.7 to 12.3 by axis.", "The remaining notes are on the crystal's structure and ground state.", "Er is calculated as trivalent, with its 4f electrons held in the core, so their moment and levels are left out. Its PAW file is pslibrary's, regenerated with an added f projector that was set by agreement with VASP.", "The gap in r²SCAN+rVV10 is usually too narrow, but the 4f levels that are left out, above all Pr's and Tb's, can really lie inside a wide gap, and make the real one narrower still."], "caution": "Some of these results are doubtful; see the notes after them.", "values": {"host_band_gap_eV": 3.05, "stable_charges": [0, -1], "further_charges_may_be_stable": true, "transition_levels": [{"charges": "0/-1", "above_valence_band_eV": 0.21, "below_conduction_band_eV": 2.84}], "formation_energy_with_fermi_level_at_valence_band_top_eV": {"+1": 0.98, "0": 0.8, "-1": 1.0}, "formation_energy_with_fermi_level_in_mid_gap_eV": -0.52, "growth_for_these_energies": {"favours_the_defect": "most", "chemical_potentials_from_elements_at_0_K_eV": {"Li": -2.09, "Zn": -1.74}, "in_equilibrium_with": ["solid CsErSe₂ (structure by analogy)", "solid Cs₂Se₃ from the Materials Project", "solid LiErSe₂ from the Materials Project", "solid CsLiZnSe₂ from OQMD"]}, "unpaired_electrons": {"0": 1, "-1": 0}}, "structure": {"cell": {"a": 4.092, "b": 15.799, "c": 10.8}, "sites": [["Cs", "4c", 0, 0.2587, 0.25], ["Er", "4a", 0, 0, 0], ["Zn", "4c", 0, 0.5407, 0.25], ["Se", "4c", 0, 0.946, 0.25], ["Se", "8f", 0, 0.3817, 0.5564]], "relaxed_in": "r²SCAN+rVV10", "starting_structure": "a measured one from the Crystallography Open Database"}, "ground_state": {"method": "r²SCAN+rVV10", "program": "our DFT code", "energy_above_hull_meV_per_atom": 0, "magnetic_order_without_4f_moments": "none"}, "notes_on_the_results": {"notes": ["Aligned by the mean electrostatic potential, HSE06's valence-band top lies 0.29 eV below r²SCAN+rVV10's, and its conduction-band bottom 0.19 eV above r²SCAN+rVV10's, whose gap is 2.57 eV with the supercell's settings. The 4f electrons of Er are held in the core, so any band edge, level or trapping that they would bring is left out. Unless it is said below, a deep level stays put while those edges move, so its depth changes by that edge's shift.", "At the level (0/−1) the hole is localised on a single Se (one with 3 Cs, 2 Er and 1 Li neighbours), though it is at the point of spreading. Its energy is taken from the orbital that it empties, in the distorted cell with that orbital filled, since r²SCAN would spread it out, and moves with the valence-band top from r²SCAN to HSE06. In our tests holes that spread this far over their neighbours came out 0.2 to 0.3 eV too deep in a cell of the usual size. So this acceptor may really be shallow. It isn't known whether the defect can turn positive, since no starting structure put a second hole into the first one's distortion.", "At a charge of −1, it has 4 Se at 2.49 to 2.59 Å, where Zn had 4 Se at 2.42 to 2.54 Å. At a charge of 0 the defect has the localised hole. 51% of its orbital is on one Se. The Se's bond to Li, of 2.49 Å, lengthens by 0.25 Å, its 2 bonds to Er, of 2.78 Å, lengthen by 0.18 Å, and its 3 bonds to Cs, of 3.65 to 3.70 Å, lengthen by 0.14 Å.", "At a charge of +1 it or the atoms near it can rearrange, but the best such structure that was found misses being stable by 0.19 eV where it comes nearest: it has 4 Se at 2.41 to 2.47 Å, where Zn had 4 Se at 2.42 to 2.54 Å, and lies 1.2 Å off the site, and 2 Se atoms have moved 0.9 Å towards the defect's site, and two Se have formed a bond of 2.45 Å.", "The following capture's numbers are only for information, and aren't settled, since the carrier is loosely trapped, and in GaN such a one's emission came out 0.8 eV too low. At a charge of 0 the defect can capture an electron from the conduction-band bottom, which frees 2.84 eV. The atoms then move, by 4.7 amu^½ Å in mass-weighted distance, and give 0.62 eV to phonons, so the emission peaks at 2.22 eV. Of that relaxation, 0.16 eV is the correction for the cell's size, mostly for the ions' polarisation beyond it. The motion and its forces are only those within the cell. By the forces that set off that motion, the phonons' mean energy is 27 meV, and so the Huang–Rhys factor is 23. That makes the band 0.31 eV wide at half its height in the cold, and 0.44 eV at 300 K. The two states' parabolas cross 2.0 eV up, which is the classical barrier to capture without light. Any error in HSE06's gap passes into these energies.", "With the Fermi level less than 2.04 eV below the conduction-band bottom its energy is below zero, so it would form until it had pushed the Fermi level back.", "Only the nearest neighbours are listed, so longer bonds may be left out. HSE06 often makes so wide a gap too narrow, by a few tenths of an eV or, in the widest, by over 2 eV, so levels may lie further from one edge or both than is given, and one just inside the true gap may be missed. The edges' error also passes into the formation energies of charged states, and of those with a shallow or localised carrier."]}, "run_times": {"this_property": ["Our DFT code, r²SCAN single point, 2 runs (12 atoms): 16 s (48 k-points) and 25 s (120 k-points) on 4 vCPUs (Intel Xeon).", "Our DFT code, r²SCAN single point with band energies (12 atoms, 48 k-points, bands at 49 k-points): 9 s on 16 vCPUs (AMD EPYC).", "Our DFT code, r²SCAN single point with band energies (12 atoms, 48 k-points, bands at 8 k-points): 17 s on 4 vCPUs (Intel Xeon).", "Our DFT code, HSE06 single point with band energies (12 atoms, 48 k-points, bands at 1 k-point): 5.4 min on 16 vCPUs (Intel Xeon).", "Our DFT code, r²SCAN single point with band energies (12 atoms, 81 k-points, bands at 4 k-points): 59 s on 4 vCPUs (Intel Xeon).", "Our DFT code, r²SCAN DFPT Γ-point phonons, permittivity and Born charges with their ground state (12 atoms, 81 k-points, 768-point k-mesh for the field's response in a reduced basis): 32 min on 16 vCPUs (Intel Xeon).", "pydefect, finite-size charge corrections, 16 runs: 1 to 3 s each on 4 vCPUs (AMD EPYC), summing to 34 s.", "Its runs, timed or not, include those on the perfect crystal, and any on an element, but not those behind its hull of competing phases."]}}